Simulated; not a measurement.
{"formula": "Li2HgGa2I6", "space_group": "P-1", "property": "orbital make-up of the electronic states", "method": {"name": "r²SCAN+rVV10, with Löwdin's projections of the states", "program": "our DFT code", "known_error": "In our tests on 61 crystals, our DFT code and VASP agreed within 0.05 eV on a centre and 1 point on a share nine times in ten, but another choice of orbitals often changes a share by 10 to 60% of itself, and typically moves a centre by 0.1 eV, or by 0.3 for an early metal's d and 0.7 for a metal's p."}, "notes": ["Our DFT code projects the states on free atoms' orbitals, made orthogonal by Löwdin's method, and our own script averages over energy, so counts and shares are approximate.", "A shell's centre is the mean energy of the middle 80% of its filled states, over all its element's atoms, and its marks are the means around their 10% and 90% points. Its count includes its share of the bonds, so a formally empty shell has one too.", "Energies are from the valence-band top, and states are counted down to −17 eV. A shell may have gaps between its marks, so its centre is a mean and needn't be a level. Weight in a distant band can pull a mark far out, and the centre too.", "The shares of the highest filled and the lowest empty state are means over any states that are degenerate with them. Those within 0.3 eV can differ, since a flatter band nearby can outweigh that state.", "The rest of the states lies in shells that aren't named, such as most elements' outer s, or in no orbital, as between the atoms. Most metals' empty p shells aren't projected on, so their neighbours' counts and shares take in part of that weight.", "These states are calculated without spin–orbit coupling, which would split Hg 5d and I 5p.", "The remaining notes are on the crystal's structure and ground state.", "The gap of a halide in r²SCAN+rVV10 is typically 25 to 35% too narrow, by our tests."], "caution": "The crystal's structure or ground state is in some doubt; see the notes after the results.", "values": {"filled_shells": {"Hg 5d": {"electrons_per_atom": 9.9, "centre_eV": -6.1, "lower_mark_eV": -6.9, "upper_mark_eV": -5.7}, "Ga 4s": {"electrons_per_atom": 1.4, "centre_eV": -5.42, "lower_mark_eV": -10.5, "upper_mark_eV": -0.5}, "Ga 4p": {"electrons_per_atom": 1.8, "centre_eV": null, "lower_mark_eV": null, "upper_mark_eV": -0.6}, "I 5p": {"electrons_per_atom": 5.4, "centre_eV": -1.81, "lower_mark_eV": -3.6, "upper_mark_eV": -0.7}}, "shares_within_0.3_eV_of_the_valence_band_top_percent": {"I 5p": 58, "Ga 4p": 19, "Ga 4s": 18, "the rest": 4}, "shares_within_0.3_eV_of_the_conduction_band_bottom_percent": {"Ga 4s": 39, "I 5p": 35, "Ga 4p": 4, "Hg 5d": 1, "the rest": 20}, "shares_of_the_highest_filled_state_percent": {"I 5p": 68, "Ga 4p": 16, "Ga 4s": 13, "the rest": 3}, "shares_of_the_lowest_empty_state_percent": {"Ga 4s": 40, "I 5p": 37, "Ga 4p": 3, "Hg 5d": 1, "the rest": 19}}, "structure": {"cell": {"a": 7.01, "b": 6.294, "c": 9.804, "alpha": 96.54, "beta": 93.71, "gamma": 114.69}, "sites": [["Li", "2i", 0.4183, 0.4665, 0.6737], ["Hg", "1a", 0, 0, 0], ["Ga", "2i", 0.1559, 0.8396, 0.1804], ["I", "2i", -0.084, 0.4422, 0.2632], ["I", "2i", 0.3033, 0.1435, 0.4205], ["I", "2i", 0.4844, 0.7525, 0.127]], "relaxed_in": "r²SCAN+rVV10", "starting_structure": "a calculated one from the Alexandria database"}, "ground_state": {"method": "r²SCAN+rVV10", "program": "our DFT code", "energy_above_hull_meV_per_atom": 53, "magnetic_order": "none"}, "notes_on_the_results": {"notes": ["Part of Ga 4p lies far down, among the s bands, which pull its lower mark down to −12.0 eV, and can pull its centre too, which comes out at −3.91 eV, so neither is given as a value.", "The remaining notes are on the crystal's structure and ground state.", "The crystal's relaxation moved far from the starting structure."]}, "run_times": {"this_property": ["Our DFT code, r²SCAN+rVV10 single point with density of states (11 atoms, 60 k-points, 540-point k-mesh for the density of states): 76 s on 16 vCPUs (Intel Xeon)."]}}